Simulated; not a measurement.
{"film": "amorphous SrTiO₃", "guest": "Ag", "charge": "+1", "method": "Plane-wave PAW DFT in our DFT code, at Γ, in fixed periodic cells with one added atom of the guest. Many starts were proposed by a learned potential, and r²SCAN found every structure here, with a cutoff of 330 eV, coarse grids and a held total spin. Energies are single points at those structures, with a free spin and the program's search for lower electronic states, in r²SCAN, r²SCAN+rVV10 and PBEsol at 570 eV, and in HSE06 and DD-PBE0 at 510 eV. (The cutoffs are smooth, and the program's warnings quote their upper ends, 10% higher.) Another method may prefer another site, spin or path than r²SCAN's. DD-PBE0 is PBE0 with 1/ε∞ of exact exchange, here 0.26. A full shell with a wide gap was tested for a magnetic state only in r²SCAN. There is no spin–orbit coupling, and no thermal or zero-point term. A cell's highest filled and lowest empty Kohn–Sham levels are given where they lie at the guest, shifted for its images, which can put them outside the gap.", "cells": "The film is modelled by 6 periodic cells, with no surface, which were chosen from 8 for a low energy and a wide gap. First the learned potential PET-MAD-S 1.6 quenched them from the melt at a median rate of about 60 K/ps, with springs to keep hot anions from pairing. r²SCAN, in an earlier build of our DFT code, then aged each by keeping whichever of over 100 local disturbances lowered it, and r²SCAN+rVV10 relaxed it to zero stress. This record uses 2 of them.", "check_against_measurements": "This film and charge haven't been checked. In the method's main check, which it missed, singly charged ions' barriers in SiO₂ and As₂Se₃ were about a quarter too low. Six looser comparisons were from 56% too low to 31% too high, and four disputed or doubtful measurements were missed by factors of 2 to 9.", "known_errors": "Cells' barriers scatter by a median 21% of their mean. A missed chain leaves a barrier too high, and a missed site too low. Searched twice as hard from another seed, 11 barriers under 2.8 eV moved by a mean of 7% (37% at worst). Higher ones are usually too high: 11 moved by a mean of 12% (39% at worst), mostly downwards. The RPA, at r²SCAN's structures, differed from 113 full shells' barriers by a mean of 4%, and VASP's r²SCAN from 14 barriers by 1%. In cells four times as large, 9 barriers at charge +1 moved by a mean of 1.4%, and 3 other saddles weren't found again. Real films have rarer and deeper traps, and other defects, than a few small cells do.", "film_alone": {"atoms_in_a_cell": {"O": 63, "Sr": 21, "Ti": 21}, "density_g_per_cm3": 4.22, "r²SCAN_permittivity_at_Γ_as_a_median_of_three_cells": {"static": 15.32, "optical": 3.8}, "gap_at_Γ_eV": {"r²SCAN": 3.57, "r²SCAN+rVV10": 3.56, "PBEsol": 3.17, "HSE06": 4.8, "DD-PBE0": 5.67}}, "definitions": "A cell's barrier is the highest top on the lowest chain of hops found that takes the guest from its lowest site to a site at least 10 Å away, and counts from the lowest site. The search, in r²SCAN, pulled the guest from the low sites in many directions, ran elastic bands between some of them, converged the saddles that mattered, and relaxed to both sides of each. The other methods were run only at the first site and r²SCAN's one or two highest tops, so they can miss their own highest. It's that atom's own barrier, with no field and no other defect. The charge is the whole cell's, and the barrier has no correction for its images. The film's strain energy is that of its atoms as they stand, with the guest taken away, over the untouched film. Its lasting change compares the last site with the first, each emptied and relaxed. Two of the film's atoms count as bonded up to 0.33 Å over their covalent radii's sum, unless both are Si, Ge, B or P and they share two or more N, O or C neighbours. A bond is listed as broken or made only if their distance also changes by over 0.5 Å, and a metal's contacts with metals, Si or Ge aren't listed.", "this_charge's_mean_energy_over_the_stablest_at_mid-gap_eV": {"r²SCAN": 0.0, "HSE06": 0.0}, "mean_barrier_eV": {"r²SCAN": 1.42, "r²SCAN+rVV10": 1.44, "PBEsol": 1.13, "HSE06": 1.31, "DD-PBE0": 1.31}, "methods_spread_percent_of_r²SCAN's": 22, "methods_agree_on_the_cells'_order": true, "rates": {"about": "log₁₀ of the rate a second of such a move, from each method's mean barrier, with an assumed prefactor of 10¹³ a second, no field, and the film and the charge unchanged. An error of 0.2 eV is 1.5 powers of ten at 400 °C.", "100 °C": {"r²SCAN": -6.2, "r²SCAN+rVV10": -6.4, "PBEsol": -2.3, "HSE06": -4.7, "DD-PBE0": -4.7, "r²SCAN's_slowest_and_fastest_cells": [-9.1, -3.4]}, "400 °C": {"r²SCAN": 2.4, "r²SCAN+rVV10": 2.2, "PBEsol": 4.5, "HSE06": 3.2, "DD-PBE0": 3.2, "r²SCAN's_slowest_and_fastest_cells": [0.8, 3.9]}}, "by_cell": {"cell 1": {"search": "669 pulls and 29 bands met 151 sites and 49 converged saddles, in 24,980 force calls, of which the last 3,982 gained little or nothing. It had gone on from a lower site that was found after it first ended.", "barrier_eV": {"r²SCAN": 1.63, "r²SCAN+rVV10": 1.65, "PBEsol": 1.25, "HSE06": 1.5, "DD-PBE0": 1.5, "RPA on r²SCAN's orbitals, at Γ only, with a screening cutoff of 400 eV": 1.66}, "r²SCAN": {"lowest_site": {"film's_bonds_changed": {"broken": {"Sr–O": 10, "Ti–O": 2}, "made": {"Sr–O": 9, "Ti–O": 2}}, "neighbours_Å": "O 2.22, O 2.25, O 2.51", "guest's_Bader_charge_e": 0.58, "cell's_moment_μB": 0, "highest_filled_level": {"over_the_film's_valence_edge_eV": 0.04, "share_on_the_guest": 0.32}, "film's_strain_energy_eV": 0.89, "atoms_within_3.6_Å_of_the_guest_xyz": "O -1.03 1.96 -0.03; O -0.02 -2.18 0.54; O 2.07 0.50 1.32; O -0.96 -1.85 -1.99; O 1.67 -1.38 -2.02; Ti -1.80 -2.44 -0.36; Sr -3.12 0.34 0.96; O -2.28 -2.03 1.55; Ti -0.75 2.97 1.57; Sr 2.37 -2.51 0.06; Ti 2.11 -0.49 2.79; Sr 2.44 2.61 -0.18"}, "highest_top": {"distance_from_the_lowest_site_Å": 3.1, "film's_bonds_changed_since_then": {"broken": {"Sr–O": 5}, "made": {"Sr–O": 5}}, "neighbours_Å": "O 2.12, O 2.21, O 2.68, Sr 2.86, Sr 2.89", "guest's_Bader_charge_e": 0.53, "cell's_moment_μB": 0, "film's_strain_energy_eV": 1.49, "atoms_within_3.6_Å_of_the_guest_xyz": "O -1.52 0.01 1.48; O 1.09 -1.48 -1.23; O 1.90 1.53 1.11; O -0.39 0.59 -2.76; Sr 2.54 -1.01 0.84; Sr -1.70 1.96 -1.27; O 0.36 -2.33 1.69; Ti -0.90 -1.31 2.49; Ti 0.16 -1.21 -2.80; Sr -0.57 -3.39 -0.40; O -1.18 -2.31 -2.49"}, "hops": [{"top_eV": 1.63, "neighbours_at_the_top_Å": "O 2.12, O 2.21, O 2.68, Sr 2.86, Sr 2.89", "next_site_eV": 1.07, "neighbours_there_Å": "O 2.06, O 2.08, O 2.50, Sr 2.94, Sr 3.06, Sr 3.42", "guest_moves_Å": 3.8, "film's_largest_move_Å": 1.3, "lesser_sites_passed": 1}, {"top_eV": 1.49, "neighbours_at_the_top_Å": "O 2.14, O 2.19, O 2.50, Sr 2.81, Sr 2.83", "next_site_eV": 0.16, "neighbours_there_Å": "O 2.10, O 2.15, O 2.52, Sr 3.14", "guest_moves_Å": 3.1, "film's_largest_move_Å": 2.0, "lesser_sites_passed": 4}, {"top_eV": 1.32, "neighbours_at_the_top_Å": "O 2.06, O 2.27, O 2.69, Sr 2.96, Sr 2.97", "next_site_eV": 0.6, "neighbours_there_Å": "O 2.21, O 2.35, O 2.47, O 2.59, Sr 3.11, Sr 3.34", "guest_moves_Å": 4.3, "film's_largest_move_Å": 1.4, "lesser_sites_passed": 3}, {"top_eV": 0.92, "neighbours_at_the_top_Å": "O 2.17, O 2.26, O 2.45, Sr 3.10", "next_site_eV": 0.14, "neighbours_there_Å": "O 2.15, O 2.16, O 2.44, Sr 3.43", "guest_moves_Å": 3.7, "film's_largest_move_Å": 2.4, "lesser_sites_passed": 2}, {"top_eV": 1.17, "top_is": "the highest point of a pull or a band, as no saddle converged", "neighbours_at_the_top_Å": "O 2.35, O 2.38, O 2.51, O 2.64, Sr 2.78, Sr 3.06", "next_site_eV": 0.45, "neighbours_there_Å": "O 2.17, O 2.19, O 2.52, Sr 3.08, Sr 3.13", "guest_moves_Å": 2.1, "film's_largest_move_Å": 2.4}, {"top_eV": 1.2, "neighbours_at_the_top_Å": "O 2.03, O 2.12, O 2.48, Sr 2.86, Sr 2.93, Sr 3.00", "next_site_eV": 0.55, "neighbours_there_Å": "O 2.34, O 2.37, O 2.38", "guest_moves_Å": 4.1, "film's_largest_move_Å": 3.2}], "film's_bonds_changed_at_the_end": {"broken": {"Sr–O": 11, "Ti–O": 1}, "made": {"Sr–O": 10, "Ti–O": 1}}, "lasting_change_in_the_film_eV": 0.97}}, "cell 2": {"search": "137 pulls and 10 bands met 29 sites and 7 converged saddles, in 3,233 force calls, until nothing was left to try.", "barrier_eV": {"r²SCAN": 1.21, "r²SCAN+rVV10": 1.22, "PBEsol": 1.01, "HSE06": 1.13, "DD-PBE0": 1.13}, "r²SCAN": {"lowest_site": {"film's_bonds_changed": "none", "neighbours_Å": "O 2.20, O 2.33, O 2.34, O 2.35", "guest's_Bader_charge_e": 0.6, "cell's_moment_μB": 0, "highest_filled_level": {"over_the_film's_valence_edge_eV": 0.25, "share_on_the_guest": 0.41}, "film's_strain_energy_eV": 0.55, "atoms_within_3.6_Å_of_the_guest_xyz": "O 0.28 1.95 -0.98; O -0.15 0.62 2.24; O 1.24 -1.60 1.17; O -1.11 -1.17 -1.72; O -2.62 -0.08 0.78; Ti 1.45 -0.29 2.43; Sr 0.41 0.55 -3.01; O 1.86 -1.53 -1.98; Ti -2.86 -0.64 -1.12; Sr -0.03 -3.16 -0.49; Ti -1.97 -0.15 2.66; O 2.92 0.55 1.84; Sr 3.38 -0.96 -0.06; O -2.91 0.95 -1.78; Sr -2.04 2.88 -0.50"}, "highest_top": {"distance_from_the_lowest_site_Å": 3.5, "film's_bonds_changed_since_then": {"made": {"Sr–O": 1}}, "neighbours_Å": "O 2.05, O 2.17, O 2.46, O 2.55, Sr 2.83, Sr 2.90", "guest's_Bader_charge_e": 0.57, "cell's_moment_μB": 0, "film's_strain_energy_eV": 1.22, "atoms_within_3.6_Å_of_the_guest_xyz": "O -0.20 1.75 -1.05; O 1.20 -1.79 -0.15; O -1.86 -1.60 0.25; O -0.10 -0.89 2.38; Ti -0.36 -2.68 0.36; Sr -2.09 0.52 1.84; Sr 2.59 0.32 -1.27; O -1.31 -0.23 -2.80; Ti -0.62 1.36 -2.91; Ti -1.56 2.97 -0.66; O 2.45 2.48 -0.20; O -1.58 2.94 1.20"}, "hops": [{"top_eV": 1.21, "neighbours_at_the_top_Å": "O 2.05, O 2.17, O 2.46, O 2.55, Sr 2.83, Sr 2.90", "next_site_eV": 0.8, "neighbours_there_Å": "O 2.21, O 2.30, O 2.30, O 2.61, Sr 2.85, Sr 3.00, Sr 3.01", "guest_moves_Å": 4.9, "film's_largest_move_Å": 0.5}, {"top_eV": 1.13, "neighbours_at_the_top_Å": "O 2.26, O 2.29, O 2.33, Sr 2.76, Sr 2.93", "next_site_eV": 0.04, "neighbours_there_Å": "O 2.29, O 2.31, O 2.37, Sr 2.99", "guest_moves_Å": 4.5, "film's_largest_move_Å": 0.6, "lesser_sites_passed": 1}, {"top_eV": 0.23, "top_is": "a site with next to no barrier beside it", "neighbours_at_the_top_Å": "O 2.21, O 2.27, O 2.34, O 2.39, O 2.50, Sr 2.95", "next_site_eV": 0.23, "neighbours_there_Å": "O 2.21, O 2.27, O 2.34, O 2.39, O 2.50, Sr 2.95", "guest_moves_Å": 2.3, "film's_largest_move_Å": 0.5}], "film's_bonds_changed_at_the_end": {"broken": {"Sr–O": 1}, "made": {"Sr–O": 1}}, "lasting_change_in_the_film_eV": 0.0}}}, "doubts": ["Some of these results are doubtful; see the notes after them."], "notes_on_the_results": {"doubts": ["In cell 1 the guest leaves the film damaged, so a lower way probably exists, which may be a collective one."]}, "run_times": ["further relaxations at one charge, in r²SCAN at the searches' cutoff, in our DFT code, 2 runs (106 atoms): 62 to 67 s each on one H100.", "a stretch of the search for hops, in r²SCAN at the searches' cutoff, in our DFT code, 4 runs (106 atoms): 396 to 1,113 s each on one H100.", "bands that could complete a lower chain, in r²SCAN at the searches' cutoff, in our DFT code, 3 runs (106 atoms): 24 to 36 s each on one H100.", "relaxations of the film with the guest taken out, in r²SCAN at the searches' cutoff, in our DFT code, 3 runs (105 atoms): 238 to 431 s each on 4 vCPUs (AMD EPYC 9755).", "single points in r²SCAN, with the search for lower states, in our DFT code, 7 runs (105 to 106 atoms): 228 to 535 s each on 8 vCPUs (AMD EPYC 9755).", "single points in r²SCAN, then r²SCAN+rVV10, then PBEsol, with the search for lower states, in our DFT code, 6 runs (106 atoms): 150 to 204 s each on 8 vCPUs (AMD EPYC 9755).", "single points in HSE06, then DD-PBE0, with the search for lower states, in our DFT code, 6 runs (106 atoms): 16 to 42 s each on one H100.", "single point with r²SCAN, then the RPA, in our DFT code, 3 runs (106 atoms): 47 to 48 s each on one H100."]}